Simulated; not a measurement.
{"material": "amorphous ZnSnO₃", "defect": "La in place of Sn", "method": "These results are calculated by density functional theory, in the hybrid HSE06 unless a key names another functional. The film is modelled by 6 periodic cells, with no surface, which were chosen from 8 for a low energy and a wide gap. First the learned potential PET-MAD-S 1.6 quenched them from the melt at about 60 K/ps, with springs to keep hot anions from pairing. r²SCAN then aged each by keeping whichever of over 100 local disturbances lowered it, and r²SCAN+rVV10 relaxed it to zero stress. Plain r²SCAN then relaxed its atoms once more. Each site is a random Sn atom of a cell. The film only relaxes about the defect, and isn't melted or annealed with it, so an impurity that was there during growth may be bonded otherwise. Our plane-wave PAW DFT code relaxed each charge at fixed volume and spin, first in r²SCAN (500 eV) from distorted starts and from the neighbouring charges' structures, and then in HSE06 (450 eV) from the best of those, at the k-point (¼, ¼, ¼), with Γ too for the band edges. Spin–orbit coupling and zero-point motion are left out. Charged cells have Kumagai and Oba's correction, and vertical levels that of Gake et al., both in our own code, with the film's dielectric constants from perturbation theory in r²SCAN, at Γ in one to three of its cells.", "known_error": "In our tests, mostly on vacancies, H and main-group guests in oxides and nitrides, a site's thermodynamic level in HSE06 moved by 0.05 eV in VASP at the same structures (root mean square), by 0.2 in a cell four times as large, and by 0.2 with 60% more starts, which moved a mean of six sites by 0.1. Most hardly moved, and a few by 1 eV or more. Those starts moved HSE06's vertical levels by 0.4 eV, and formation energies in both HSE06 and r²SCAN by 0.2, apart from two sites in Si₃N₄. Where we compared them, HSE06's gaps of such cells lay from about 1.5 eV under measured ones (SiO₂ and AlN) to about 1 over (Nb₂O₅), so whether a level near an edge is in a real film's gap isn't settled.", "check_against_measurements": "In HSE06, eleven vertical levels in amorphous oxides were 0.9 eV from measured absorption, photoemission and detrapping energies (root mean square), which misses our bar of 0.6, though an absorption also has the attraction that these leave out. The error in a change was 1.2 eV, against 2.1 for predicting none. HSE06's thermodynamic levels in two silicate glasses failed against redox potentials in melts: under 80% of pairs were in order, and changes were worse than predicting none. A melt compensates each charge and these cells don't, and the errors follow the defect's charge, by about 1 eV for each unit.", "definitions": "A level is the Fermi level at which two relaxed charges are equal in energy, whatever barrier lies between them. A vertical level keeps the atoms of its first charge, and has no attraction between electron and hole. Each method's edges are its own highest filled and lowest empty levels of the same cell with nothing added. They can be tail states, and they and the film's own traps can lie on the miscoordinated atoms that a fast quench leaves. U is the level at which a charge gains an electron less that at which it loses one. It is given only at sites where every carrier is on or beside the defect, and the spin on the La changes in both steps with no bond between anions made or broken, so its mean needn't be the difference of the mean levels. A carrier counts as spread if under about half of it lies in a sphere of 15 atoms' volume. So small a cell can't hold a shallow, hydrogen-like state. A state with no unpaired electron is spin-restricted. Each method has its own state of each charge, which is the lowest that it found, except that one with a spread carrier has to be 0.7 eV lower to count, and one with a carrier trapped elsewhere 0.5 eV. Charges that weren't tried can be lower, as the film itself can trap further carriers. A bond is any contact within 0.45 Å of the covalent radii's sum that no third atom bridges at over 80°. Formation energies have the Fermi level at the method's own valence edge, and exchange atoms with double hcp La and grey Sn. They leave out what the glass itself gained, where undoing the defect shows a gain. If the La held all the change, its formal valence would be the charge plus 4. An atom's spin or share is that in its Voronoi cell.", "charges_tried": ["0", "−1"], "site": "4 of 6", "place_angstrom": [8.72, 3.0, 3.04], "bonds_of_the_Sn_that_was_there_in_r2scan": "O at 1.93, O at 1.96, O at 2.05, O at 2.05, O at 2.12 Å", "the_host_cells_atoms_by_number_of_bonds_in_r2scan": {"O": {"2": 1, "3": 41, "4": 21}, "Sn": {"5": 6, "6": 15}, "Zn": {"3": 2, "4": 13, "5": 5, "6": 1}}, "structure_before_relaxing_made_from_the_r2scan_host": {"lattice_angstrom": [[10.878, 0.006, -0.156], [0.005, 10.866, -0.196], [-0.155, -0.196, 11.021]], "positions_angstrom": {"O1": [0.79, 6.66, 10.83], "O2": [1.73, 5.79, 3.19], "O3": [7.21, 0.14, 10.57], "O4": [5.81, 7.88, 1.13], "O5": [3.27, 4.72, 0.95], "O6": [8.1, 3.41, 1.06], "O7": [7.41, 4.2, 3.84], "O8": [0.83, 9.95, 6.44], "O9": [6.06, 5.36, 0.5], "O10": [10.7, 8.04, 2.7], "O11": [5.82, 1.5, 4.81], "O12": [10.4, 9.46, -0.04], "O13": [7.5, 3.48, 9.47], "O14": [6.75, 4.44, 6.76], "O15": [9.87, 5.52, 4.72], "O16": [2.96, 7.8, 2.01], "O17": [8.99, 9.56, 7.73], "O18": [9.81, 4.6, 7.81], "O19": [7.84, 8.43, 10.53], "O20": [10.19, 10.76, 4.23], "O21": [3.3, 8.38, 7.54], "O22": [1.54, 9.89, 9.2], "O23": [3.86, 0.44, 8.86], "O24": [8.97, 5.85, 9.97], "O25": [3.76, -0.02, 6.11], "O26": [9.73, 0.83, 9.32], "O27": [2.49, 2.2, 0.4], "O28": [3.95, 6.12, 5.53], "O29": [7.35, 7.23, 4.54], "O30": [10.14, 4.3, 2.32], "O31": [4.91, 6.12, 2.88], "O32": [1.84, 1.92, 5.36], "O33": [6.5, 1.12, 7.86], "O34": [8.63, 6.58, 1.6], "O35": [1.5, 3.01, 2.9], "O36": [5.41, 2.82, 1.73], "O37": [4.01, 3.56, 3.97], "O38": [3.8, 2.98, 6.84], "O39": [7.75, 9.29, 2.17], "O40": [5.23, 10.65, 1.62], "O41": [3.5, 1.09, 3.16], "O42": [1.72, 4.1, 8.83], "O43": [4.67, 3.0, 9.84], "O44": [4.52, 8.79, 3.88], "O45": [7.25, 10.03, 5.17], "O46": [1.22, 1.34, 7.93], "O47": [6.4, 6.35, 9.11], "O48": [6.02, 8.67, 7.16], "O49": [8.35, 6.66, 7.02], "O50": [9.0, 1.54, 6.76], "O51": [5.23, 9.17, 9.79], "O52": [10.28, 2.73, 4.35], "O53": [3.89, 5.8, 8.02], "O54": [3.52, 7.13, 10.26], "O55": [10.76, 1.19, 1.8], "O56": [1.66, 10.2, 3.4], "O57": [9.75, 8.15, 5.33], "O58": [1.45, 4.71, 5.99], "O59": [1.88, 7.72, 5.15], "O60": [2.55, 10.08, 0.68], "O61": [0.76, 6.72, 7.92], "O62": [7.9, 1.26, 2.95], "O63": [10.71, 3.93, 10.73], "Sn64": [6.34, 3.48, 0.01], "Sn65": [9.3, 4.96, 0.64], "Sn66": [7.91, 8.45, 6.25], "Sn67": [0.55, 4.47, 4.11], "Sn68": [7.85, 5.16, 8.32], "Sn69": [3.32, 6.93, 3.86], "Sn70": [8.88, 9.98, 9.74], "Sn71": [2.45, 6.61, 6.84], "Sn72": [6.51, 9.68, 0.46], "Sn73": [4.84, 7.52, 8.68], "Sn74": [3.37, 2.98, 2.11], "Sn75": [4.36, 6.45, 0.9], "Sn76": [10.35, 0.28, 7.44], "Sn77": [3.89, 1.79, 5.08], "Sn78": [1.74, 3.07, 7.1], "Sn79": [3.5, 9.91, 2.43], "Sn80": [0.16, 5.34, 9.41], "Sn81": [0.42, 9.03, 4.6], "Sn82": [2.56, 10.3, 7.49], "Sn83": [0.66, 1.23, 3.84], "Zn84": [7.7, 5.4, 5.32], "Zn85": [4.86, 2.05, 8.22], "Zn86": [1.83, 8.23, 10.15], "Zn87": [8.21, 1.94, 8.58], "Zn88": [8.4, 10.45, 3.55], "Zn89": [10.22, 6.28, 6.47], "Zn90": [2.9, 3.63, 10.24], "Zn91": [9.32, 8.44, 1.23], "Zn92": [9.17, 6.95, 3.56], "Zn93": [4.89, 4.78, 6.7], "Zn94": [0.6, 2.69, 0.96], "Zn95": [7.25, 1.08, 6.02], "Zn96": [5.64, 4.38, 3.31], "Zn97": [5.23, 9.6, 5.56], "Zn98": [7.25, 6.86, -0.06], "Zn99": [0.74, 10.53, 1.01], "Zn100": [2.76, 0.31, 10.47], "Zn101": [5.98, 1.25, 2.86], "Zn102": [1.1, 6.97, 1.72], "Zn103": [6.34, 7.88, 3.04], "Zn104": [5.85, 10.46, 8.57], "La105": [8.72, 3.0, 3.04]}}, "gap_in_hse06_ev": 2.5, "gap_in_r2scan_ev": 1.29, "levels": [{"charges": "0/−1", "above_valence_edge_in_hse06_ev": 1.26, "below_conduction_edge_in_hse06_ev": 1.24, "above_valence_edge_in_r2scan_ev": 0.45, "notes_on_hse06": ["Here the spin changes on the atoms beside the La, and hardly on the La itself."]}], "vertical_levels": [{"from_charge": "0", "to_charge": "−1", "above_valence_edge_in_hse06_ev": 2.76, "below_conduction_edge_in_hse06_ev": -0.26, "notes_on_hse06": ["Here it lies within the conduction band."]}, {"from_charge": "−1", "to_charge": "0", "above_valence_edge_in_hse06_ev": 0.0, "below_conduction_edge_in_hse06_ev": 2.5, "notes_on_hse06": ["Here it lies within the valence band."]}], "states_in_hse06": [{"charge": "0", "unpaired_electrons": 1, "carriers": "on or beside the defect", "lowest_of_the_charges_tried_at_fermi_levels": "below 1.26 eV", "formation_energy_in_r2scan_ev": -3.59, "bonds_of_the_added_La": "O at 2.25, O at 2.47, O at 2.53, O at 2.55, O at 2.58, O at 2.61, O at 2.75, O at 2.91 Å", "atoms_with_most_spin": [{"atom": "O62", "spin": 0.74, "from_the_added_atom_angstrom": 2.5, "bonds": "Zn at 1.92, Zn at 2.00, La at 2.55 Å"}, {"atom": "O11", "spin": 0.26, "from_the_added_atom_angstrom": 2.6, "bonds": "Zn at 1.93, Sn at 2.00, La at 2.61 Å"}], "other_minima": [{"uncorrected_energy_over_this_in_hse06_ev": 0.81, "unpaired_electrons": 1}], "unpaired_electrons_tried_in_either_method": [1], "starts": {"HSE06": 4, "r²SCAN": 12}, "largest_force_ev_per_angstrom": 0.023, "relaxed_positions_of_atoms_that_moved_over_0.15_angstrom": {"O1": [0.75, 6.54, 10.73], "O3": [7.36, -0.01, 10.57], "O6": [7.94, 3.25, 0.83], "O7": [7.17, 4.8, 3.91], "O10": [10.97, 8.47, 2.47], "O11": [6.19, 1.98, 5.16], "O12": [10.5, 9.34, -0.09], "O13": [7.34, 3.49, 9.15], "O14": [6.71, 4.67, 6.75], "O15": [9.89, 5.44, 4.88], "O19": [7.95, 8.3, 10.56], "O23": [3.77, 0.33, 9.01], "O24": [8.9, 5.56, 10.16], "O25": [4.02, 0.11, 6.28], "O28": [4.13, 6.39, 5.44], "O29": [7.11, 7.34, 4.69], "O30": [9.94, 4.01, 2.67], "O32": [2.21, 1.85, 5.29], "O33": [6.46, 1.07, 8.09], "O34": [8.77, 6.45, 1.75], "O36": [5.32, 2.78, 1.38], "O37": [4.26, 3.6, 3.78], "O40": [5.32, 10.53, 1.55], "O41": [3.95, 1.12, 3.21], "O42": [1.6, 3.97, 8.72], "O43": [4.64, 3.31, 9.5], "O46": [1.23, 1.34, 7.76], "O47": [6.3, 6.22, 9.19], "O49": [8.53, 6.92, 7.37], "O52": [10.85, 2.85, 5.02], "O55": [10.86, 1.04, 1.99], "O56": [1.81, 10.33, 3.64], "O58": [1.69, 4.83, 5.87], "O60": [2.47, 10.28, 0.9], "O62": [7.62, 1.53, 3.45], "O63": [10.73, 3.81, 10.91], "Sn64": [6.32, 3.58, -0.23], "Sn65": [9.28, 4.66, 0.93], "Sn70": [9.01, 9.88, 9.73], "Sn72": [6.63, 9.58, 0.44], "Sn77": [4.19, 1.96, 5.07], "Sn78": [1.69, 3.07, 6.86], "Sn80": [0.08, 5.14, 9.47], "Sn83": [0.75, 1.31, 3.98], "Zn84": [6.0, 5.77, 5.24], "Zn85": [4.67, 1.8, 8.22], "Zn86": [1.56, 8.01, 9.73], "Zn87": [8.22, 1.86, 8.76], "Zn89": [10.24, 6.47, 6.5], "Zn92": [8.56, 6.28, 3.71], "Zn93": [5.04, 4.38, 7.74], "Zn94": [0.58, 2.46, 1.04], "Zn95": [7.12, 0.75, 6.33], "Zn96": [5.83, 4.47, 2.65], "Zn97": [5.06, 9.37, 5.69], "Zn98": [7.36, 6.72, 0.0], "Zn99": [0.63, 10.14, 1.47], "Zn100": [2.57, 0.2, 10.54], "Zn101": [5.96, 1.32, 2.51], "Zn102": [1.12, 7.05, 1.6], "Zn103": [6.33, 8.16, 3.09], "La105": [8.42, 3.33, 5.06]}}, {"charge": "−1", "unpaired_electrons": 0, "lowest_of_the_charges_tried_at_fermi_levels": "above 1.26 eV", "formation_energy_in_r2scan_ev": -3.14, "correction_included_in_hse06_ev": 0.0, "bonds_of_the_added_La": "O at 2.27, O at 2.27, O at 2.50, O at 2.57, O at 2.59, O at 2.78, O at 2.79, O at 3.09 Å", "unpaired_electrons_tried_in_either_method": [0], "starts": {"HSE06": 1, "r²SCAN": 8}, "largest_force_ev_per_angstrom": 0.024, "relaxed_positions_of_atoms_that_moved_over_0.15_angstrom": {"O3": [7.36, 0.0, 10.59], "O6": [7.94, 3.27, 0.81], "O7": [7.16, 4.81, 3.88], "O10": [10.98, 8.47, 2.47], "O11": [6.1, 2.09, 5.33], "O13": [7.34, 3.5, 9.14], "O14": [6.66, 4.72, 6.77], "O15": [9.91, 5.45, 4.85], "O19": [7.95, 8.31, 10.55], "O20": [10.23, 10.85, 4.36], "O23": [3.77, 0.35, 9.02], "O24": [8.89, 5.57, 10.15], "O25": [4.0, 0.1, 6.29], "O28": [4.12, 6.38, 5.45], "O29": [7.11, 7.34, 4.69], "O30": [9.97, 3.99, 2.64], "O32": [2.21, 1.85, 5.29], "O33": [6.47, 1.05, 8.1], "O34": [8.78, 6.45, 1.74], "O36": [5.34, 2.76, 1.38], "O37": [4.24, 3.65, 3.77], "O40": [5.37, 10.57, 1.59], "O41": [3.93, 1.16, 3.21], "O42": [1.58, 3.97, 8.74], "O43": [4.64, 3.3, 9.5], "O46": [1.19, 1.33, 7.74], "O47": [6.31, 6.24, 9.2], "O49": [8.53, 6.93, 7.36], "O52": [10.85, 2.83, 5.01], "O55": [10.91, 1.02, 1.99], "O56": [1.83, 10.32, 3.65], "O58": [1.68, 4.83, 5.88], "O60": [2.51, 10.27, 0.91], "O62": [7.81, 1.48, 3.31], "O63": [10.74, 3.82, 10.91], "Sn64": [6.32, 3.58, -0.24], "Sn65": [9.28, 4.67, 0.91], "Sn70": [9.01, 9.9, 9.73], "Sn72": [6.64, 9.58, 0.46], "Sn77": [4.18, 2.02, 5.07], "Sn78": [1.66, 3.07, 6.87], "Sn79": [3.59, 10.06, 2.51], "Sn80": [0.08, 5.16, 9.47], "Sn83": [0.78, 1.3, 3.98], "Zn84": [6.01, 5.76, 5.24], "Zn85": [4.68, 1.79, 8.18], "Zn86": [1.59, 7.99, 9.72], "Zn88": [8.42, 10.61, 3.54], "Zn92": [8.56, 6.28, 3.72], "Zn93": [5.01, 4.37, 7.72], "Zn94": [0.59, 2.49, 1.07], "Zn95": [7.06, 0.78, 6.3], "Zn96": [5.81, 4.48, 2.64], "Zn97": [5.1, 9.41, 5.67], "Zn98": [7.36, 6.73, -0.01], "Zn99": [0.67, 10.13, 1.46], "Zn100": [2.58, 0.2, 10.54], "Zn101": [6.16, 1.35, 2.48], "Zn103": [6.34, 8.13, 3.08], "Zn104": [5.89, 10.34, 8.67], "La105": [8.38, 3.12, 4.77]}}]}